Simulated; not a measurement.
{"formula": "Ni5RhZn4", "space_group": "P4/mmm", "property": "orbital make-up of the electronic states", "method": {"name": "r²SCAN, with Löwdin's projections of the states", "program": "our DFT code", "known_error": "In our tests on 61 crystals, our DFT code and VASP agreed within 0.05 eV on a centre and 1 point on a share nine times in ten, but another choice of orbitals often changes a share by 10 to 60% of itself, and typically moves a centre by 0.1 eV, or by 0.3 for an early metal's d and 0.7 for a metal's p."}, "notes": ["Our DFT code projects the states on free atoms' orbitals, made orthogonal by Löwdin's method, and our own script averages over energy, so counts and shares are approximate.", "A shell's centre is the mean energy of the middle 80% of its filled states, over all its element's atoms, and its marks are the means around their 10% and 90% points. Its count includes its share of the bonds, so a formally empty shell has one too.", "In our tests against measurement (in arXiv:1505.05245 and arXiv:2007.11150), r²SCAN put the d states of Zn and Cd 1.6 to 3.2 eV too high.", "Energies are from the Fermi level, and states are counted down to −12 eV, or −17 for Zn 3d. A shell may have gaps between its marks, so its centre is a mean and needn't be a level. Weight in a distant band can pull a mark far out, and the centre too.", "Densities of states are of both spins, and are converged to about 5%, except beside narrow peaks and in dips. Those at the Fermi level are averaged over about 0.1 eV, so beside a steep edge they take in its tail.", "The rest of the states lies in shells that aren't named, such as most elements' outer s, or in no orbital, as between the atoms. Most metals' empty p shells aren't projected on, so their neighbours' counts and shares take in part of that weight.", "The remaining notes are on the crystal's structure and ground state.", "r²SCAN can give a metal moments that are too large, or that the real one lacks, and can choose the wrong order."], "caution": "The crystal's structure or ground state is in some doubt; see the notes after the results.", "structure": {"cell": {"a": 2.656, "c": 16.643}, "sites": [["Ni", "1a", 0, 0, 0], ["Ni", "2g", 0, 0, 0.196], ["Ni", "2g", 0, 0, 0.3948], ["Rh", "1d", 0.5, 0.5, 0.5], ["Zn", "2h", 0.5, 0.5, 0.098], ["Zn", "2h", 0.5, 0.5, 0.2942]], "relaxed_in": "r²SCAN", "starting_structure": "a calculated one from the Alexandria database"}, "values": {"filled_shells": {"Ni 3d": {"electrons_per_atom": 9.0, "centre_eV": -1.85, "lower_mark_eV": -3.6, "upper_mark_eV": -0.8}, "Rh 4d": {"electrons_per_atom": 8.3, "centre_eV": -3.13, "lower_mark_eV": -5.2, "upper_mark_eV": -0.7}, "Zn 3d": {"electrons_per_atom": 10.0, "centre_eV": -7.46, "lower_mark_eV": -8.0, "upper_mark_eV": -6.8}}, "states_at_the_fermi_level_per_eV_per_atom": 0.44, "mean_states_per_eV_per_atom_in_ranges_from_the_fermi_level": {"−1.5 to 0 eV": 1.45, "−0.3 to 0 eV": 0.46, "0 to 0.3 eV": 0.54, "0 to 1.5 eV": 0.43}, "shares_at_the_fermi_level_percent": {"Ni 3d": 53, "Rh 4d": 21, "Zn 3d": 1, "the rest": 26}, "states_at_the_fermi_level_per_eV_per_atom_of_its_element": {"Ni 3d": 0.47, "Rh 4d": 0.92, "Zn 3d": 0.01}}, "ground_state": {"method": "r²SCAN", "program": "our DFT code", "energy_above_hull_meV_per_atom": 61, "magnetic_order": "ferromagnetic", "kind_of_order_is_decided_in_this_method": false}, "notes_on_the_results": {"notes": ["Within 1.5 eV of the Fermi level the density of states, per eV and atom and averaged over about 0.1 eV, is highest (3.01) at −1.10 eV. It stays above half of that from −2.58 to −0.83 eV, which reaches beyond those 1.5 eV. Within 1.5 eV of the Fermi level it is lowest (0.28) at the upper end of that range.", "The remaining notes are on the crystal's structure and ground state.", "The magnetic order is undecided, since the lowest states are too close to rank with confidence.", "The ground state leaves out spin–orbit coupling, which is strong on Rh, and can change or remove the moments, and with them the order and any gap."]}, "run_times": {"this_property": ["Our DFT code, r²SCAN single point with density of states (10 atoms, 507 k-points, 2,500-point k-mesh for the density of states, spin-polarised): 47 s on 16 vCPUs (Intel Xeon)."]}}